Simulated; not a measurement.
{"material": "Re(0001) on Y₂SiO₅(−111) (X2 oxyorthosilicate structure)", "family": "metal films on oxides and halides", "design": {"metal": "Re(0001)", "substrate": "Y2SiO5(-111)"}, "interface": "Re(0001) on Y₂SiO₅(−111) (X2 oxyorthosilicate structure)", "metal_structure": "hcp", "model": "A clean film on a clean face, at 0 K. It is strained to a common cell with at least six of its atoms to a layer, and never to a smaller one or a multiple of that, even where the two lattices match, so it usually meets the face at many different sites. The work of adhesion is the work to part them, or twice the metal's surface energy if that is less. The contact angle follows from it by the Young–Dupré equation.", "method": "r²SCAN+rVV10 with PAW at 450 eV, in the DFT code. The learned potential PET-MAD searched for the face's reconstruction and the film's placing, and DFT relaxed the lowest that it found, with the ceramic's lower half held and the film's outer layers rigid. There is no dipole correction. Each material's crystal and surface energy, and an insulator's band edges, were calculated once beforehand, and aren't among this design's timed runs.", "check_against_measurements": {"summary": "The work of adhesion was compared with published wetting, mostly read at second hand (Harding 1970, Ogino 1973, Li 1992, Gladkikh 2015, and others). Nearly all is of liquid drops, whose works were divided by 0.78, the median ratio of the liquids' measured tensions to the calculated surface energies. On 46 pairs, changes were 0.73 J/m² off, against 0.84 for predicting none, but changes of substrate alone were no better than predicting none, and Fe, Co and Ni on silica came out about 1 J/m² too low. So the least change is supported only for a change of metal. A single contact angle, fitted to all pairs, does better, at 0.60. Pairs that reacted in the laboratory were left out, though some are allowed here, such as Ti on MgO. The angle was not scored, and the height and the barrier are unchecked. Three pairs that were found later, on Y₂O₃ and BaTiO₃, were missed by 0.4 to 0.6 J/m², and leave those figures nearly as they are. Only 16 of the listed crystals were compared, so the rest are unchecked, as are films of Sb, Bi and compounds.", "properties": {"work of adhesion": {"bar": "missed, with an error in a change of 0.73 J/m² where at most 0.45 was allowed, and 73% of signs right where 80% were needed", "least_change_taken_as_resolved": "0.8 J/m²"}}, "failed": {"a work of adhesion's change between two substrates": "an error in a change of 0.68 J/m², against a bar of 0.45 and 0.60 for predicting no change"}}, "work_of_adhesion_J_per_m2": 1.3, "work_to_part_J_per_m2": 1.3, "work_to_part_before_sides_relax_J_per_m2": 1.81, "work_to_part_by_PET_MAD_J_per_m2": 1.03, "given_back_as_sides_relax_J_per_m2": {"film": 0.23, "ceramic": 0.28}, "contact_angle_degrees": 127, "metal_surface_energy_J_per_m2": 3.21, "ceramic_surface_energy_mean_of_both_faces_J_per_m2": 1.4, "first_layer_above_highest_ceramic_atom_angstrom": 2.26, "first_layer_to_nearest_ceramic_atom": {"Re–O": {"least_angstrom": 1.94, "mean_angstrom": 3.21, "film_atoms": 12, "film_atoms_near_the_least": 2, "near_means_within_angstrom": 0.35}, "Re–Y": {"least_angstrom": 2.91, "mean_angstrom": 3.7, "film_atoms": 12, "film_atoms_near_the_least": 2, "near_means_within_angstrom": 0.35}, "Re–Si": {"least_angstrom": 3.32, "mean_angstrom": 4.55, "film_atoms": 12, "film_atoms_near_the_least": 3, "near_means_within_angstrom": 0.35}}, "in_the_top_angstrom_of_a_cell_of_the_bare_face": "4 O and 2 Y", "area_angstrom2": 75.7, "film_principal_strains": [0.001, -0.0391], "angle_as_laid_between_film_shortest_in_plane_bond_and_face_shortest_repeat_degrees": 0.0, "k_mesh": [3, 3, 1], "electron_barrier_with_HSE06_edges_eV": 3.0, "ceramic_HSE06_gap_on_its_mesh_eV": 6.59, "barrier_range_over_the_middle_atoms_eV": 0.75, "barrier_definition": "The bulk's HSE06 conduction edge, lined up on the electrostatic potential at the slab's middle atoms, less the slab's r²SCAN+rVV10 Fermi level. The range is the span of those atoms' line-ups. That span is between single sites of a thin, relaxed slab, and isn't the mean's error. In 173 test designs the innermost atoms alone moved the mean by at most about 0.25 eV.", "bulk_HSE06_and_r2SCAN_edges_seconds_on_16_CPUs": 223, "crystals": ["Y₂SiO₅ is indexed in C2/c, with a = 14.403 Å, b = 6.693 Å, c = 10.373 Å, β = 122.2°, as DFT relaxed it. It started from the Crystallography Open Database's entry 1542007, which PET-MAD relaxed first."], "structure_relaxed_by_PET_MAD": {"cell_angstrom": [[0.085, 7.94, 0.0], [-9.538, 0.0, 0.0], [0.0, 0.0, 30.538]], "elements": ["O", "O", "Y", "O", "O", "Y", "O", "Si", "O", "Y", "Y", "O", "O", "O", "Si", "O", "O", "Si", "O", "O", "O", "Y", "Y", "O", "Si", "O", "Y", "O", "O", "Y", "O", "O", "O", "O", "Y", "O", "O", "Y", "O", "Si", "O", "Y", "Y", "O", "O", "O", "Si", "O", "O", "Si", "O", "O", "O", "Y", "Y", "O", "Si", "O", "Y", "O", "O", "Y", "O", "O", "Re", "Re", "Re", "Re", "Re", "Re", "Re", "Re", "Re", "Re", "Re", "Re", "Re", "Re", "Re", "Re", "Re", "Re", "Re", "Re", "Re", "Re", "Re", "Re", "Re", "Re", "Re", "Re", "Re", "Re", "Re", "Re", "Re", "Re", "Re", "Re", "Re", "Re", "Re", "Re", "Re", "Re", "Re", "Re", "Re", "Re", "Re", "Re"], "positions_angstrom": [[-7.999, 5.93, 5.5], [-3.49, 0.671, 5.676], [-0.515, 5.414, 5.823], [-5.55, 6.91, 6.27], [-6.074, 1.439, 6.547], [-7.879, 0.114, 6.346], [-2.186, 4.026, 6.318], [-4.835, 0.364, 6.511], [-0.557, 7.296, 6.732], [-6.557, 5.156, 7.059], [-1.949, 1.122, 7.151], [-9.173, 1.95, 7.126], [-9.205, 4.611, 7.642], [-4.619, 4.204, 7.642], [-2.986, 4.218, 7.715], [-4.214, 0.438, 8.06], [-7.638, 6.921, 8.176], [-8.74, 3.122, 8.179], [-7.147, 3.366, 8.405], [-2.71, 2.829, 8.592], [-2.463, 5.534, 8.537], [-0.366, 6.321, 9.042], [-5.153, 2.339, 9.008], [-1.608, 0.215, 9.237], [-7.025, 7.272, 9.664], [-9.395, 2.911, 9.652], [-3.55, 7.168, 9.814], [-5.685, 6.387, 9.869], [-6.86, 0.904, 9.85], [-1.734, 2.018, 10.497], [-8.217, 6.623, 10.564], [-3.86, 1.212, 10.728], [-5.627, 3.356, 10.974], [-1.229, 5.736, 11.124], [-7.738, 2.494, 11.128], [-2.66, 3.573, 11.886], [-3.754, 6.042, 11.837], [-5.891, 5.295, 11.909], [-0.078, 1.553, 11.997], [-2.427, 5.147, 12.066], [-7.87, 4.241, 12.47], [-4.327, 2.188, 12.68], [-9.099, 6.024, 12.657], [-7.031, 6.917, 13.299], [-6.669, 1.694, 12.978], [-2.353, 1.071, 13.254], [-0.752, 1.311, 13.448], [-1.885, 5.483, 13.588], [-5.271, 4.191, 13.756], [-6.478, 0.348, 13.914], [-4.862, 0.241, 14.032], [-0.218, 7.776, 13.985], [-0.311, 2.489, 14.482], [-7.626, 3.248, 14.576], [-2.852, 7.284, 14.656], [-8.868, 5.068, 14.881], [-4.594, 4.097, 15.252], [-7.274, 0.8, 15.253], [-1.461, 4.214, 15.46], [-3.423, 2.995, 15.075], [-3.839, 5.424, 15.861], [-8.642, 7.048, 15.734], [-5.959, 3.704, 16.087], [-1.339, 6.55, 16.103], [-6.248, 1.28, 18.348], [-8.65, 2.607, 18.344], [-1.472, 1.299, 18.367], [-3.8, 2.632, 18.347], [-6.252, 3.938, 18.114], [-8.57, 5.241, 18.418], [-1.428, 3.953, 18.429], [-3.806, 5.31, 18.165], [-6.195, 6.579, 18.42], [-8.624, 0.008, 18.478], [-1.371, 6.613, 18.062], [-3.883, -0.0, 18.395], [-4.676, 1.33, 20.539], [-7.03, 2.665, 20.477], [-9.45, 1.33, 20.582], [-2.298, 2.645, 20.558], [-4.671, 3.991, 20.391], [-7.018, 5.28, 20.565], [-9.42, 3.96, 20.58], [-2.273, 5.32, 20.48], [-4.606, 6.604, 20.534], [-7.049, 0.003, 20.587], [-9.421, 6.601, 20.569], [-2.291, -0.014, 20.521], [-6.253, 1.317, 22.813], [-8.624, 2.64, 22.813], [-1.485, 1.317, 22.813], [-3.855, 2.64, 22.813], [-6.225, 3.964, 22.813], [-8.595, 5.287, 22.813], [-1.456, 3.964, 22.813], [-3.826, 5.287, 22.813], [-6.197, 6.61, 22.813], [-8.652, -0.006, 22.813], [-1.428, 6.61, 22.813], [-3.883, -0.006, 22.813], [-4.664, 1.317, 25.038], [-7.034, 2.64, 25.038], [-9.433, 1.317, 25.038], [-2.265, 2.64, 25.038], [-4.636, 3.964, 25.038], [-7.006, 5.287, 25.038], [-9.404, 3.964, 25.038], [-2.237, 5.287, 25.038], [-4.607, 6.611, 25.038], [-7.062, -0.006, 25.038], [-9.376, 6.611, 25.038], [-2.294, -0.006, 25.038]]}, "structure_relaxed_by_DFT": {"cell_angstrom": [[0.085, 7.94, 0.0], [-9.538, 0.0, 0.0], [0.0, 0.0, 30.538]], "elements": ["O", "O", "Y", "O", "O", "Y", "O", "Si", "O", "Y", "Y", "O", "O", "O", "Si", "O", "O", "Si", "O", "O", "O", "Y", "Y", "O", "Si", "O", "Y", "O", "O", "Y", "O", "O", "O", "O", "Y", "O", "O", "Y", "O", "Si", "O", "Y", "Y", "O", "O", "O", "Si", "O", "O", "Si", "O", "O", "O", "Y", "Y", "O", "Si", "O", "Y", "O", "O", "Y", "O", "O", "Re", "Re", "Re", "Re", "Re", "Re", "Re", "Re", "Re", "Re", "Re", "Re", "Re", "Re", "Re", "Re", "Re", "Re", "Re", "Re", "Re", "Re", "Re", "Re", "Re", "Re", "Re", "Re", "Re", "Re", "Re", "Re", "Re", "Re", "Re", "Re", "Re", "Re", "Re", "Re", "Re", "Re", "Re", "Re", "Re", "Re", "Re", "Re"], "positions_angstrom": [[-7.999, 5.93, 5.5], [-3.49, 0.671, 5.676], [-0.515, 5.414, 5.823], [-5.55, 6.91, 6.27], [-6.074, 1.439, 6.547], [-7.879, 0.114, 6.346], [-2.186, 4.026, 6.318], [-4.835, 0.364, 6.511], [-0.557, 7.296, 6.732], [-6.557, 5.156, 7.059], [-1.949, 1.122, 7.151], [-9.173, 1.95, 7.126], [-9.205, 4.611, 7.642], [-4.619, 4.204, 7.642], [-2.986, 4.218, 7.715], [-4.214, 0.438, 8.06], [-7.638, 6.921, 8.176], [-8.74, 3.122, 8.179], [-7.147, 3.366, 8.405], [-2.71, 2.829, 8.592], [-2.463, 5.534, 8.537], [-0.366, 6.321, 9.042], [-5.153, 2.339, 9.008], [-1.608, 0.215, 9.237], [-7.025, 7.272, 9.664], [-9.395, 2.911, 9.652], [-3.55, 7.168, 9.814], [-5.685, 6.387, 9.869], [-6.86, 0.904, 9.85], [-1.734, 2.018, 10.497], [-8.217, 6.623, 10.564], [-3.86, 1.212, 10.728], [-5.63, 3.364, 10.953], [-1.234, 5.756, 11.094], [-7.735, 2.498, 11.124], [-2.665, 3.587, 11.847], [-3.76, 6.048, 11.837], [-5.908, 5.3, 11.893], [-0.066, 1.528, 11.976], [-2.424, 5.157, 12.042], [-7.886, 4.251, 12.444], [-4.322, 2.202, 12.677], [-9.104, 6.041, 12.648], [-7.031, 6.921, 13.278], [-6.658, 1.695, 12.95], [-2.352, 1.085, 13.214], [-0.752, 1.316, 13.428], [-1.851, 5.491, 13.55], [-5.341, 4.186, 13.733], [-6.477, 0.354, 13.892], [-4.859, 0.244, 14.015], [-0.252, 7.782, 13.996], [-0.307, 2.515, 14.435], [-7.609, 3.271, 14.539], [-2.844, 7.285, 14.612], [-8.848, 5.086, 14.855], [-4.585, 4.112, 15.192], [-7.296, 0.803, 15.218], [-1.468, 4.211, 15.404], [-3.404, 3.036, 14.938], [-3.833, 5.451, 15.756], [-8.618, 7.062, 15.706], [-5.918, 3.69, 16.076], [-1.332, 6.522, 16.089], [-6.231, 1.281, 18.423], [-8.646, 2.608, 18.403], [-1.45, 1.283, 18.417], [-3.766, 2.609, 18.39], [-6.232, 3.919, 18.093], [-8.57, 5.222, 18.424], [-1.431, 3.966, 18.455], [-3.795, 5.278, 18.194], [-6.18, 6.561, 18.443], [-8.606, -0.011, 18.486], [-1.352, 6.605, 18.031], [-3.863, -0.037, 18.443], [-4.659, 1.308, 20.543], [-7.018, 2.644, 20.47], [-9.432, 1.312, 20.562], [-2.282, 2.637, 20.551], [-4.656, 3.969, 20.396], [-6.995, 5.264, 20.514], [-9.403, 3.948, 20.565], [-2.245, 5.311, 20.456], [-4.588, 6.58, 20.526], [-7.033, -0.014, 20.572], [-9.381, 6.589, 20.515], [-2.268, -0.033, 20.494], [-6.243, 1.302, 22.835], [-8.613, 2.626, 22.835], [-1.474, 1.302, 22.835], [-3.844, 2.626, 22.835], [-6.215, 3.949, 22.835], [-8.585, 5.273, 22.835], [-1.446, 3.949, 22.835], [-3.816, 5.273, 22.835], [-6.186, 6.596, 22.835], [-8.642, -0.021, 22.835], [-1.418, 6.596, 22.835], [-3.873, -0.021, 22.835], [-4.654, 1.302, 25.06], [-7.024, 2.626, 25.06], [-9.422, 1.302, 25.06], [-2.255, 2.626, 25.06], [-4.625, 3.949, 25.06], [-6.995, 5.273, 25.06], [-9.394, 3.949, 25.06], [-2.227, 5.273, 25.06], [-4.597, 6.596, 25.06], [-7.052, -0.021, 25.06], [-9.366, 6.596, 25.06], [-2.283, -0.021, 25.06]]}, "run_times": ["search of a film's placings with PET-MAD (112 atoms): 151 s on 16 vCPUs (AMD EPYC).", "r²SCAN+rVV10 relaxation of a slab, 5 runs (48 to 112 atoms): 77 to 398 s each on 16 vCPUs (AMD EPYC, Intel Xeon).", "r²SCAN+rVV10 levels of a slab (112 atoms): 55 s on 16 vCPUs (AMD EPYC)."]}